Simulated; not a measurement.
{"title": "the dangling bond of (*Si)₂(*SiCl)Si• taking F from F₂, on Si(100)-(2×1), with one Cl on each dimer atom", "sort": "a dangling bond's halogenation", "process": "chemical etching, by neutral molecules or atoms in a vacuum, with no ions, light or solvent", "equation": "(*Si)₂(*SiCl)Si• + F₂(g) → (*Si)₂(*SiCl)SiF + F(g)", "notation": "A star marks an atom that is bound to the rest of the solid, a dot a dangling bond, and (g) one molecule or atom in the gas.", "surface": "Si(100)-(2×1), with one Cl on each dimer atom. On the reacting Si atom, Cl was taken off, which leaves a dangling bond.", "molecules": ["F₂, fluorine"], "series": [{"series": "A dangling bond takes a halogen from a molecule (the surface: Si(100)-(2×1), with one Cl on each dimer atom; the site: 1; the atom's end groups: none; the atom's bonds to the solid: 3)", "what_changes": "the etchant", "here": "F₂"}, {"series": "A dangling bond takes a halogen from a molecule (the etchant: F₂; the atom's end groups: none; the atom's bonds to the solid: 3)", "what_changes": "the surface and its site", "here": "Si(100)-(2×1), with one Cl on each dimer atom; site 1; (*Si)₂(*SiCl)Si"}], "method": {"slab": "The slab was cut from the bulk crystal, with 7 atomic layers and an H-capped back. The lowest 2 layers and their H are held. For this record DFT relaxed all but the 32 held atoms of the slab's 79 (Si₅₆H₁₆Cl₇), in a periodic cell of 10.87 by 10.87 Å at 90° (1.18 nm²) that is 25 Å high.", "dft": "Plane-wave PAW DFT, with a cutoff of 570 eV (around which the plane waves fade out), a 2×2 mesh of k-points shifted from Γ by 0.5 and 0.5 of a step, Gaussian smearing of 0.01 eV and a dipole correction. Each gas is one molecule in a box, at the same cutoff. Structures were converged on r²SCAN+rVV10's own forces, to 0.03 eV/Å unless a doubt says otherwise, by our optimiser, in which a learned potential only chooses the next point. Each energy is then a single point with a search for lower electronic states, magnetic ones included. The values in HSE06-D3(BJ), rev-vdW-DF2 and RPBE are such single points on r²SCAN+rVV10's structures, and not those methods' own minima or saddles. RPBE has no dispersion term, so can put a state that dispersion binds, as it does a large adsorbed molecule, far too high.", "search": "Paths were searched with the potential PET-MAD (PET-MAD-S 1.6, learned from r²SCAN without spin), with D3(BJ) added. From 1 choice of reacting atoms it relaxed 80 poses with the bonds half made, tried to climb from 16 of them to saddles, and drove the bonds from 10 other starts, and found 9 paths, repeats included. One of the lowest paths was then tried in DFT. A lower path, or another reaction altogether, may exist. Any barrier between the gas and the path's start wasn't searched for in DFT. Beside those counts, a second search from 40 new starts, with another learned potential, offered DFT no further path. The lowest product was also sought by a second search, from new starts.", "clusters": "A value “on a cluster” is the slab's in HSE06-D3(BJ), plus the named method's less HSE06-D3(BJ)'s on H15F2Si9, which is cut from each structure around the reacting atoms, with H on its 15 cut bonds. A gas is its own cluster. Those runs are the DFT code's, all-electron and scalar-relativistic, with the functionals in x2c-TZVPPall with added diffuse functions, and with no counterpoise correction. CCSD(T) is on restricted Hartree–Fock orbitals, with a frozen core and frozen natural orbitals, in x2c-TZVPPall, and MP2 adds the step to x2c-QZVPPall with diffuse functions, without extrapolating. Whatever the cluster leaves out, such as most of a molecule's binding by dispersion, stays the hybrid's. As a test of the cut, the change from r²SCAN+rVV10 to HSE06-D3(BJ) in the reaction energy differs by 0.06 eV between cluster and slab, or 1% of that value.", "zero_point_terms": "They are harmonic, from the vibrations of 6 atoms at and around the reacting bonds, with all the others held.", "warnings": "The optimiser's points go through the program's interface for dynamics, which can warn of a trajectory's energy whenever the search jumps to an unrelated structure. A real change of electronic state at a given structure shows against its single point, and is then listed as a doubt."}, "known_errors": ["For five abstractions of H from silanes and germane by H or Br atoms in the gas, whose measured activation energies are 0.03 to 0.22 eV, r²SCAN+rVV10 and HSE06-D3(BJ) gave no barrier, and CCSD(T) on r²SCAN+rVV10's paths was 67% too low, so all missed our mark.", "In a random 44 steps with a whole barrier, a harder search from another seed moved that by a mean 0.04 eV (3%), and lowered no highest saddle by over 0.05 eV, but in two it found only a barrier 0.3 or 0.5 eV (5 or 48%) higher. Of eight with a partial or stray path, it lowered one by 1.05 eV (75% of those barriers' mean). Of 11 with no barrier, it gave a saddle in one. ", "Energies are electronic ones, extrapolated to no smearing, with no zero-point, thermal or entropy terms and no spin–orbit coupling. They hold for this slab and coverage, and the slab's size wasn't varied for this case."], "doubts": ["Semilocal DFT spreads an unpaired electron too widely, which usually lowers a radical's barriers, and can remove them.", "Some of these results are doubtful; see the notes after them."], "reacting_bonds": {"mechanism_searched": "The reacting Si atom takes F from the molecule, whose rest leaves as a radical.", "site_and_mechanism": "directly", "bonds_to_form": ["Si49–F80"], "bonds_to_break": ["F80–F81"]}, "outcome": "No barrier was found along this path. DFT followed it downhill to the reacted state. It starts 0.21 eV below the reactants apart, with the gas's nearest atom 3.2 Å from one of the surface's. The step's largest rise is from the path's end to the products apart.", "values": [{"quantity": "barrier from the path's start to its end", "definition": "No saddle was found, in r²SCAN+rVV10. The other methods didn't test that.", "eV": {"r²SCAN+rVV10": 0.0}}, {"quantity": "largest rise, with further reactions", "definition": "Each method's own largest rise from one state to a later one, between the reactants and the products, among the states that it calculated. In r²SCAN+rVV10 it's from the path's end to the products apart. It isn't that of the equation as written, since other bonds have changed too (in the path's end, Si49–F81 formed).", "eV": {"r²SCAN+rVV10": 3.61, "CCSD(T) on a cluster": 3.34, "HSE06-D3(BJ)": 3.32, "rev-vdW-DF2": 3.77, "RPBE": 3.14, "ωB97M-V on a cluster": 3.41}, "agreement": "The slab's 3 methods with dispersion span 0.45 eV, or 12% of r²SCAN+rVV10's value.", "zero_point_term_to_add_eV": {"r²SCAN+rVV10": -0.06}}, {"quantity": "reaction energy", "definition": "The energy of the products apart less that of the reactants apart. It's negative where the step releases energy. The surface after was relaxed from this path's end, and may not be in its lowest form.", "eV": {"r²SCAN+rVV10": -4.09, "CCSD(T) on a cluster": -4.22, "HSE06-D3(BJ)": -4.09, "rev-vdW-DF2": -3.6, "RPBE": -3.56, "ωB97M-V on a cluster": -4.27}, "agreement": "The slab's 3 methods with dispersion agree on the sign, and span 0.49 eV, or 12% of r²SCAN+rVV10's value. RPBE, without dispersion, has the same sign as r²SCAN+rVV10.", "zero_point_term_to_add_eV": {"r²SCAN+rVV10": 0.01}}, {"quantity": "reaction energy before anything leaves, with further reactions", "definition": "The energy of the path's end less that of the reactants apart. It isn't that of the equation as written, since other bonds have changed too (in the path's end, Si49–F81 formed).", "eV": {"r²SCAN+rVV10": -7.7, "CCSD(T) on a cluster": -7.56, "HSE06-D3(BJ)": -7.41, "rev-vdW-DF2": -7.37, "RPBE": -6.7, "ωB97M-V on a cluster": -7.68}, "agreement": "The slab's 3 methods with dispersion agree on the sign, and span 0.33 eV, or 4% of r²SCAN+rVV10's value. RPBE, without dispersion, has the same sign as r²SCAN+rVV10.", "zero_point_term_to_add_eV": {"r²SCAN+rVV10": 0.07}}, {"quantity": "desorption energy of what leaves, with further reactions", "definition": "The energy of the products apart less that of the path's end. It includes the surface's relaxation afterwards, and no barrier to it was searched for. It isn't that of the equation as written, since other bonds have changed too (in the path's end, Si49–F81 formed).", "eV": {"r²SCAN+rVV10": 3.61, "CCSD(T) on a cluster": 3.34, "HSE06-D3(BJ)": 3.32, "rev-vdW-DF2": 3.77, "RPBE": 3.14, "ωB97M-V on a cluster": 3.41}, "agreement": "The slab's 3 methods with dispersion agree on the sign, and span 0.45 eV, or 12% of r²SCAN+rVV10's value. RPBE, without dispersion, has the same sign as r²SCAN+rVV10.", "zero_point_term_to_add_eV": {"r²SCAN+rVV10": -0.06}}], "notes": ["A separate search over sites and conformers found no product of this equation alone that lies more than 0.05 eV below this path's."], "states": {"about": "All of these are r²SCAN+rVV10's, unless a key names another method. An atom's number is its place in the cell, and a bonded neighbour is any atom within about 1.3 times the sum of the covalent radii, which at a saddle can be a mere contact. Energies count from the surface before the step, with any arriving gas far away. Bader's charges are left out where their basins were doubtful, and on a slab with covalent bonds between like atoms, where their signs can mislead. Löwdin's are on another scale, and are too positive by the electrons that their orbitals miss, as their mean shows. Atoms' moments are Hirshfeld's. A slab's gap and edges are those of the whole thin slab at its k-points, surface states and underside included, so they aren't the material's own. Those points omit Γ, so they can overstate even the slab's gap, and serve only to compare states. Where a molecule has no bound empty level, its LUMO is a state of its box. The dipole is the whole cell's, and is positive where its positive end is on top.", "in_order": [{"state": "the surface before the step", "is": "a minimum", "bonded_neighbours_Å": {"Si49": "Si41 2.34, Si48 2.34, Si52 2.40"}, "loewdin_charges_e": {"Si49": 0.06, "mean of all atoms": 0.04}, "moments_muB": {"cell": 1.0, "Si49": 0.6}, "gap_eV": {"r²SCAN+rVV10": 1.13, "HSE06-D3(BJ)": 1.47}, "band_edges_from_the_vacuum_eV": {"r²SCAN+rVV10": {"highest_filled": -6.07, "lowest_empty": -4.94}, "HSE06-D3(BJ)": {"highest_filled": -6.31, "lowest_empty": -4.85}}, "dipole_e_Å": -0.62}, {"state": "the arriving gas", "is": "a molecule of F₂", "lengths_Å": {"F80–F81": 1.4}, "bonded_neighbours_Å": {"F80": "F81 1.40", "F81": "F80 1.40"}, "loewdin_charges_e": {"F80": 0.02, "F81": 0.02, "mean of all atoms": 0.02}, "homo_lumo_gap_eV": {"r²SCAN+rVV10": 4.73, "HSE06-D3(BJ)": 7.19}}, {"state": "the path's start", "is": "no minimum, but the point from which DFT's free relaxation began, as the potential's search placed it", "energy_eV": -0.21, "lengths_Å": {"Si49–F80": 3.21, "F80–F81": 1.47}}, {"state": "the path's end", "is": "a minimum", "energy_eV": -7.7, "lengths_Å": {"Si49–F80": 1.6, "F80–F81": 2.44}, "bonded_neighbours_Å": {"Si49": "F80 1.60, F81 1.62, Si52 2.40, Si41 2.40", "F80": "Si49 1.60", "F81": "Si49 1.62"}, "loewdin_charges_e": {"Si49": 1.14, "F80": -0.45, "F81": -0.47, "mean of all atoms": 0.04}, "moments_muB": {"cell": 1.0, "Si48": 0.41}, "gap_eV": {"r²SCAN+rVV10": 0.52, "HSE06-D3(BJ)": 0.85}, "dipole_e_Å": -0.75, "other_bonds_since_the_reactants": "Si49–F81 formed, and Si48–Si49 parted"}, {"state": "the surface after the step", "is": "a minimum", "lengths_Å": {"Si49–F80": 1.6}, "bonded_neighbours_Å": {"Si49": "F80 1.60, Si41 2.36, Si48 2.36, Si52 2.42", "F80": "Si49 1.60"}, "loewdin_charges_e": {"Si49": 0.71, "F80": -0.46, "mean of all atoms": 0.04}, "gap_eV": {"r²SCAN+rVV10": 1.49, "HSE06-D3(BJ)": 1.94}, "band_edges_from_the_vacuum_eV": {"r²SCAN+rVV10": {"highest_filled": -6.27, "lowest_empty": -4.78}, "HSE06-D3(BJ)": {"highest_filled": -6.61, "lowest_empty": -4.67}}, "dipole_e_Å": -0.69}, {"state": "the leaving gas", "is": "an atom of F", "bonded_neighbours_Å": {"F81": "none"}, "loewdin_charges_e": {"F81": 0.0, "mean of all atoms": 0.0}, "moments_muB": {"molecule": 1.0, "F81": 1.0}}]}, "structures": {"about": "Positions in Å of the reacting groups and the atoms that hold them, with the vacuum along +z. The minima and saddles are r²SCAN+rVV10's. The slab is periodic in its plane, so two bonded atoms may be printed a cell apart.", "the path's start": "Si41 4.13 6.73 13.76; Si48 1.42 4.02 13.75; Si49 3.24 4.91 14.94; Si52 4.94 3.21 14.98; F80 3.05 5.03 18.14; F81 3.55 4.92 19.52", "the path's end": "Si41 4.11 6.71 13.79; Si48 1.44 4.02 13.68; Si49 3.67 5.05 15.46; Si52 4.99 3.10 14.99; F80 2.33 5.06 16.33; F81 4.70 5.54 16.61"}, "notes_on_the_results": {"doubts": ["By the path's end, Si49–F81 formed, and Si48–Si49 parted too. The equation doesn't show that, and the energies include it.", "The single point of the path's end, whose energy is the one used, lies 0.07 eV below the run that made its structure, so the two are probably in different electronic states.", "The program warned of the electronic state or energy of the path's end (changed spin)."]}, "run_times": ["r²SCAN+rVV10 relaxation, with the learned potential PET-MAD choosing the steps, 5 runs (79 to 80 atoms): 70 to 456 s each on 16 vCPUs (AMD EPYC, AMD EPYC 9755, Intel Xeon).", "r²SCAN+rVV10 single point, with a search for lower electronic states, 9 runs (79 to 81 atoms): 74 to 236 s each on 16 vCPUs (AMD EPYC, Intel Xeon, Intel Xeon 6975P-C).", "search for the step's paths with the learned potential PET-MAD and D3(BJ) (81 atoms): 717 s on 16 vCPUs (AMD EPYC).", "starts for a second search with the learned potential PET-MAD and D3(BJ) (81 atoms): 202 s on 8 vCPUs (AMD EPYC).", "searches for saddles and their ends with a learned potential, and not DFT (81 atoms): 27 s on one shared H100.", "r²SCAN+rVV10 relaxation of a molecule in the DFT code, with the learned potential PET-MAD choosing the steps, 2 runs (1 to 2 atoms): 16 to 19 s each on 8 vCPUs (AMD EPYC).", "r²SCAN+rVV10 single point of a molecule in the DFT code, with a search for lower electronic states, 2 runs (1 to 2 atoms): 18 to 22 s each on 8 vCPUs (AMD EPYC).", "r²SCAN+rVV10 search for saddles and their ends in the DFT code, with the learned potential PET-MAD choosing the steps, 2 runs (81 atoms): 1,513 to 2,223 s each on 16 vCPUs (Intel Xeon).", "search for the lowest product with the learned potential PET-MAD and D3(BJ) (81 atoms): 87 s on 16 vCPUs (AMD EPYC).", "first guesses at the step's saddles with the learned potential PET-MAD and D3(BJ) (81 atoms): 266 s on 16 vCPUs (AMD EPYC).", "relaxations with a learned potential, and not DFT (80 atoms): 11 s on one shared H100.", "checks of the proposed structures with the learned potential PET-MAD and D3(BJ) (81 atoms): 36 s on 8 vCPUs (AMD EPYC).", "rev-vdW-DF2 single point of a molecule in the DFT code, with a search for lower electronic states, 2 runs (1 to 2 atoms): 8 to 17 s each on 8 vCPUs (AMD EPYC).", "RPBE single point of a molecule in the DFT code, with a search for lower electronic states, 2 runs (1 to 2 atoms): 5 to 8 s each on 8 vCPUs (AMD EPYC).", "HSE06-D3(BJ) single point of a molecule in the DFT code, with a search for lower electronic states, 2 runs (1 to 2 atoms): 10 to 14 s each on 8 vCPUs (AMD EPYC).", "rev-vdW-DF2 single point, with a search for lower electronic states (79 atoms): 64 s on 16 vCPUs (AMD EPYC).", "RPBE single point, with a search for lower electronic states (79 atoms): 115 s on 16 vCPUs (Intel Xeon).", "HSE06-D3(BJ) single point, with a search for lower electronic states (79 atoms): 466 s on 16 vCPUs (Intel Xeon).", "rev-vdW-DF2 single points on 2 structures in the DFT code, with a search for lower electronic states (81 atoms): 499 s on 16 vCPUs (Intel Xeon).", "RPBE single points on 2 structures in the DFT code, with a search for lower electronic states (81 atoms): 125 s on 16 vCPUs (AMD EPYC).", "HSE06-D3(BJ) single points on 2 structures in the DFT code, with a search for lower electronic states (81 atoms): 1,878 s on 16 vCPUs (Intel Xeon).", "r²SCAN+rVV10 force constants by finite differences in the DFT code, 3 runs (79 to 81 atoms): 621 to 1,915 s each on 16 vCPUs (Intel Xeon, Intel Xeon 6975P-C).", "r²SCAN+rVV10 force constants by finite differences in the DFT code, 2 runs (1 to 2 atoms): 20 to 24 s each on 8 vCPUs (AMD EPYC).", "single points of a molecule or a capped cluster in HSE06-D3(BJ), ωB97M-V, r²SCAN+rVV10, in a triple-zeta basis, in the DFT code, 5 runs (1 to 26 atoms): 3 to 61 s each on 8 vCPUs (AMD EPYC).", "CCSD(T) of a molecule or a capped cluster in a triple-zeta basis, with MP2 in a quadruple-zeta one, in the DFT code, 3 runs (24 to 26 atoms): 539 to 680 s each on 32 vCPUs (AMD EPYC, AMD EPYC 9755, Intel Xeon).", "CCSD(T) of a molecule or a capped cluster in a triple-zeta basis, with MP2 in a quadruple-zeta one, in the DFT code, 2 runs (1 to 2 atoms): 5 to 6 s each on 8 vCPUs (AMD EPYC)."]}